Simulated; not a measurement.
{"formula": "Ru3Al2Si3", "space_group": "P-1", "property": "point defect", "of": {"defect": "Si on Al's site", "site": ["Al", "2i", 0.4219, 0.6749, 0.0592]}, "method": {"name": "r²SCAN supercell at one k-point, searched from several starting structures in PBEsol, corrected for its size, and set against HSE06's band edges", "program": "VASP 6.6.1, with our DFT code for the band edges and the permittivity, and pydefect 0.10.1 for the correction"}, "notes": ["Only the nearest neighbours are listed, so longer bonds may be left out.", "The remaining notes are on the crystal's structure and ground state.", "In an intermetallic compound, boride, carbide or silicide of a transition metal, the gap in r²SCAN can be too wide as well as too narrow."], "caution": "Some of these results are doubtful; see the notes after them.", "structure": {"cell": {"a": 4.756, "b": 6.635, "c": 7.817, "alpha": 102.7, "beta": 106.35, "gamma": 100.59}, "sites": [["Ru", "2i", 0.0399, 0.2886, 0.4217], ["Ru", "2i", 0.1372, 0.32, 0.0571], ["Ru", "2i", 0.3683, 0.0269, 0.2343], ["Al", "2i", 0.048, 0.643, 0.2681], ["Al", "2i", 0.4219, 0.6749, 0.0592], ["Si", "2i", 0.1891, 0.9771, 0.8884], ["Si", "2i", 0.2657, 0.0253, 0.5227], ["Si", "2i", 0.4589, 0.5848, 0.6484]], "relaxed_in": "r²SCAN", "starting_structure": "a guess, made by putting other elements into another crystal's structure, and relaxing or resizing it with learned potentials"}, "values": {"host_band_gap_eV": 0.6, "stable_charges": [1, 0], "further_charges_may_be_stable": true, "transition_levels": [{"charges": "+1/0", "above_valence_band_eV": 0.6, "below_conduction_band_eV": 0.0, "kind": "shallow donor"}], "formation_energy_with_fermi_level_at_valence_band_top_eV": {"+1": 0.07, "0": 0.67}, "formation_energy_with_fermi_level_in_mid_gap_eV": 0.37, "growth_for_these_energies": {"favours_the_defect": "most", "chemical_potentials_from_elements_at_0_K_eV": {"Si": -0.28, "Al": -0.69}, "in_equilibrium_with": ["solid Ru₂Si₃ from the Materials Project", "solid RuSi₂ from the Materials Project"]}, "opposite_growth": {"chemical_potentials_from_elements_at_0_K_eV": {"Si": -0.47, "Al": -0.68}, "in_equilibrium_with": ["solid RuAl₂ from the Materials Project", "solid Ru₂AlSi from OQMD"], "adds_to_formation_energy_eV": 0.21}}, "ground_state": {"method": "r²SCAN", "program": "our DFT code", "energy_above_hull_meV_per_atom": 0, "magnetic_order": "none"}, "notes_on_the_results": {"notes": ["Charges from +1 to −1 were calculated, in a supercell of 80 atoms whose images lie 10.5 Å apart. There, at one mean-value k-point, away from Γ, VASP relaxed eleven defect structures with PBEsol, and then, with r²SCAN, the best at each charge that the defect held. A relaxation stops, often at its first step in the second functional, once it is predicted to gain under 4 meV more in the first or 8 meV in the second, and that gain is counted. One that runs out of steps may have up to 50 meV left. The size correction (after Kumagai and Oba) uses a static permittivity of 35 to 43 by axis, from our DFT code's perturbation theory with r²SCAN. That functional gives this crystal a direct gap of only 0.19 eV, so the permittivity is a rough one, from a coarse k-mesh that avoids the points of high symmetry. Of two sites it is on the one that is lowest at a charge of +1, by 0.29 eV in PBEsol. Its other charges were started only there, and on another site its levels may differ.", "Aligned by the mean electrostatic potential, HSE06's valence-band top lies 0.27 eV below r²SCAN's, and its conduction-band bottom 0.13 eV above r²SCAN's, whose gap is 0.21 eV with the supercell's settings. Unless it is said below, a deep level stays put while those edges move, so its depth changes by that edge's shift.", "The level (+1/0) is shallow: no deeper state of its electron was found by a search that began in PBEsol, and a hydrogen-like model with a calculated band mass of 0.42 free-electron masses binds it by under 0.01 eV.", "At a charge of +1, it has 4 Ru at 2.41 to 2.48 Å, 2 Si at 2.57 to 2.88 Å and 3 Al at 2.62 to 2.93 Å, where Al had 4 Ru at 2.49 to 2.57 Å, 2 Si at 2.55 to 2.86 Å and 3 Al at 2.62 to 2.94 Å.", "This method can miss carriers that trap themselves on low-spin Co in its oxides, so it may miss one on Ru here, and a shallow level may in truth be deep. At a charge of −1 the extra electrons spread widely from each of the search's usual starting structures that settled in PBEsol, whose conduction band lies too low. A DX centre isn't ruled out."], "on_the_method": {"known_error": "This sort of defect wasn't checked systematically, but donors' levels deeper than 0.1 eV were 0.4 eV from measured ones on average, and anion vacancies' 0.6 eV; formation energies were 0.5 eV off for Schottky and Frenkel pairs, nearly all in halides, and a like calculation of neutral oxygen vacancies was 0.8 eV off."}}, "run_times": {"this_property": ["Our DFT code, r²SCAN single point (16 atoms, 45 k-points): 10 s on 4 vCPUs (AMD EPYC).", "Our DFT code, HSE06 single point with band energies, 2 runs (16 atoms, 72 k-points): 4.1 min (bands at 5 k-points) and 4.9 min (bands at 7 k-points) on 16 vCPUs (AMD EPYC).", "Our DFT code, r²SCAN single point with band energies (16 atoms, 96 k-points, bands at 4 k-points): 7 s on 16 vCPUs (AMD EPYC).", "Our DFT code, r²SCAN DFPT permittivity and Born charges with their ground state (16 atoms, 45 k-points): 2.4 min on 16 vCPUs (AMD EPYC).", "Our DFT code, r²SCAN DFPT Γ-point phonons with their ground state (16 atoms, 45 k-points): 44 s on 16 vCPUs (AMD EPYC).", "pydefect, finite-size charge corrections, 10 runs: 2 to 3 s each on 4 vCPUs (AMD EPYC), summing to 29 s.", "Its runs, timed or not, include those on the perfect crystal, and any on an element, but not those behind its hull of competing phases."]}}